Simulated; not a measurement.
{"formula": "Sc(TeO3)F", "space_group": "Pnna", "property": "lattice thermal conductivity", "of": {"temperature_K": 300}, "method": {"name": "the phonons' Boltzmann equation with three-phonon, four-phonon and isotope scattering, and wave-like tunnelling between branches, on forces from r²SCAN", "program": "The DFT code, phono3py 4.13 and FourPhonon 1.3, with our own scripts for the force constants", "known_error": "In our test of r²SCAN near 300 K on 44 crystals that are bonded in three dimensions, it lay typically 13% above single crystals' measured values and 50% above polycrystals', and one in ten was off by a factor of 2."}, "notes": ["The conductivity is a mean over directions, for the perfect lattice as it is at 0 K, whether or not that survives to this temperature.", "The force constants were fitted to the forces in 36 randomly displaced supercells, with Born charges found by perturbation theory with r²SCAN.", "The strongest bonds set the cubic forces' share, which says little of a loosely held atom.", "The carriers' medians are weighted by the heat that each mode carries, and that of the free path needn't be the product of the other two. These medians follow whichever modes still carry the heat, so more scattering can raise them.", "Branches are counted from the lowest at each wavevector.", "The phonons' mesh has 105 wavevectors, and a listed mode's share of the heat is that of all its equivalent wavevectors together. The modes nearest Γ also stand for the longer waves that the mesh misses, so their shares, and those of the lowest frequencies, depend on the mesh.", "Tunnelling between branches is in the conductivity, and is left out of the shares of the heat and of the medians.", "Wavevectors q are in the reciprocal axes of the conventional cell.", "The values leave out spin–orbit coupling.", "The remaining notes are on the crystal's structure and ground state.", "The gap in r²SCAN is typically 20 to 30% too narrow, by our tests."], "caution": "Some of these results are doubtful; see the notes after them.", "values": {"conductivity_W_per_m_K": 2.4, "conductivity_by_axis_W_per_m_K": {"a": 2.6, "b": 2.0, "c": 2.7}, "isotopically_pure_conductivity_W_per_m_K": 2.4, "conductivity_in_100_nm_grains_W_per_m_K": 2.1, "conductivity_by_axis_within_one_100_nm_grain_W_per_m_K": {"a": 2.4, "b": 1.5, "c": 2.5}, "frequency_below_which_heat_is_carried_in_100_nm_grains_cm-1": {"50%": 76, "90%": 345}, "percent_of_heat_by_the_lowest_three_branches_in_100_nm_grains": 28, "lattice_thermal_diffusivity_mm2_per_s": 1.1, "isochoric_heat_capacity_MJ_per_m3_K": 2.21, "heat_carriers": {"median_free_path_nm": 7.1, "median_speed_km_per_s": 2.2, "median_lifetime_ps": 3.3, "percent_of_heat_capacity_that_carries_half_the_heat": 2.5}, "frequency_below_which_heat_is_carried_cm-1": {"50%": 67, "90%": 331}, "percent_of_heat_by_frequency_cm-1": {"0 to 50": 34, "50 to 100": 32, "100 to 150": 9, "150 to 200": 5, "200 to 250": 4, "250 to 300": 4, "300 to 350": 5, "350 to 400": 3, "over 400": 5}, "percent_of_heat_by_branch": {"1": 13, "2": 9, "3": 11, "4": 12, "5": 4, "6": 3, "7 to 144": 47}, "modes_that_carry_the_most_heat": [{"branch": 3, "at": "q = (0, 1/3, 0)", "equivalent_wavevectors": 2, "frequency_cm-1": 16, "speed_km_per_s": 3.1, "lifetime_ps": 120, "percent_of_heat": 6.4}, {"branch": 4, "at": "q = (0, 1/3, 0)", "equivalent_wavevectors": 2, "frequency_cm-1": 27, "speed_km_per_s": 5.1, "lifetime_ps": 39, "percent_of_heat": 5.6}, {"branch": 1, "at": "q = (0, 0, 1/7)", "equivalent_wavevectors": 2, "frequency_cm-1": 27, "speed_km_per_s": 3.0, "lifetime_ps": 29, "percent_of_heat": 3.2}, {"branch": 1, "at": "q = (1/5, 1/3, 1/7)", "equivalent_wavevectors": 8, "frequency_cm-1": 42, "speed_km_per_s": 2.6, "lifetime_ps": 6.8, "percent_of_heat": 2.1}, {"branch": 2, "at": "q = (1/5, 0, 0)", "equivalent_wavevectors": 2, "frequency_cm-1": 34, "speed_km_per_s": 2.5, "lifetime_ps": 17, "percent_of_heat": 1.9}, {"branch": 2, "at": "q = (1/5, 1/3, 0)", "equivalent_wavevectors": 4, "frequency_cm-1": 37, "speed_km_per_s": 2.4, "lifetime_ps": 9.3, "percent_of_heat": 1.5}, {"branch": 1, "at": "q = (1/5, 0, 1/7)", "equivalent_wavevectors": 4, "frequency_cm-1": 40, "speed_km_per_s": 2.6, "lifetime_ps": 8.6, "percent_of_heat": 1.5}, {"branch": 7, "at": "q = (0, 1/3, 1/7)", "equivalent_wavevectors": 4, "frequency_cm-1": 51, "speed_km_per_s": 3.9, "lifetime_ps": 4.0, "percent_of_heat": 1.4}], "heat_capacity_weighted_anharmonic_linewidth_percent_of_frequency": 2.9, "cubic_forces_at_classical_thermal_displacements_percent_of_harmonic": 17, "four_phonon_percent_of_heat_carrying_phonons_scattering": 11, "tunnelling_percent_of_conductivity": 27}, "structure": {"cell": {"a": 5.796, "b": 22.125, "c": 5.538}, "sites": [["Sc", "4c", 0.25, 0, 0.1776], ["Sc", "4d", 0.072, 0.25, 0.25], ["Te", "8e", 0.2067, 0.6076, 0.8046], ["O", "8e", 0.0455, 0.1606, 0.3508], ["O", "8e", 0.0561, 0.5505, 0.5948], ["O", "8e", 0.1367, 0.5608, 0.0749], ["F", "8e", 0.1849, 0.7315, 0.5019]], "relaxed_in": "r²SCAN", "starting_structure": "a measured one from the Crystallography Open Database"}, "ground_state": {"method": "r²SCAN", "program": "dft", "energy_above_hull_meV_per_atom": 0, "magnetic_order": "none"}, "notes_on_the_results": {"notes": ["The conductivity would be 20% higher without four-phonon scattering, and 7% lower in the relaxation-time approximation.", "Our own correction for the longest sound waves, which phono3py's mesh samples poorly, gives 4% of the conductivity.", "The grains' walls are taken to scatter every phonon. The conductivity in grains includes 0.66 W/(m K) of tunnelling, which was calculated again with the walls' scattering added to the modes' widths. The values by axis within one grain include tunnelling.", "Tunnelling isn't calculated again for the mean values without four-phonon scattering and with one isotope of each element, but is held at 0.66 W/(m K).", "By the fitted force constants, the lowest optical mode at Γ is 9 cm⁻¹, with 61% of its kinetic energy on F and 25% on Te; and the lowest mode of the waves that double the cell, at q = (0, 1/2, 0), is 8 cm⁻¹, with 41% of its kinetic energy on F, 36% on Te, 13% on O and 10% on Sc. Under 40 cm⁻¹ the fit can be off by tens of cm⁻¹, and can hide a weak instability. A mode can be low because its atoms are heavy, so these shares needn't show which atom is held most loosely.", "In its harmonic spectrum, by frozen waves, a mode at Γ or on the zone's boundary is too soft, beside the calculation's noise, to be sure of its frequency or that it's real."]}, "run_times": {"this_property": ["Drawing of randomly displaced supercells: 4 s on 4 vCPUs (AMD EPYC).", "r²SCAN single point, 40 runs: from 14 s (144 atoms, 2 k-points) to 92 s (240 atoms, 3 k-points) on 16 vCPUs, summing to 28 min.", "r²SCAN DFPT permittivity and Born charges with their ground state (48 atoms, 18 k-points, further k-points of its own for the field's response): 89 s on 16 vCPUs (AMD EPYC).", "phono3py and FourPhonon, phonon Boltzmann transport with three-phonon scattering and randomly sampled four-phonon processes, after a fit of force constants to given forces (48 atoms, 105 three-phonon q-points): 21 min on 16 vCPUs (AMD EPYC).", "Together these used 13 vCPU-hours."]}}